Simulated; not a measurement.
{"formula": "W6PCl17", "space_group": "C2", "property": "band gap and magnetic moments under pressure", "method": {"name": "r²SCAN+U+rVV10 (U = 3 eV on W), from cells of slightly less and more volume with the shape and atoms relaxed, at 0 K", "program": "dft", "known_error": "In our tests of r²SCAN on nine mostly stiff crystals without moments, the gap's dE/d ln V was on average 1.0 eV from the measured one and its dE/dP 7 meV per GPa, though a soft crystal's error per GPa can be many times that, and those tests say nothing of a magnet's slopes."}, "notes": ["Its molecules, chains or layers are only weakly bound to one another, so the modulus, and any slope per GPa, is rough.", "The slopes leave out spin–orbit coupling, which can change them.", "The remaining notes are on the crystal's structure and ground state.", "The crystal's structure is within 0.1 Å of space group Imm2.", "The magnetic orders were compared without spin–orbit coupling, which is strong on W, and can change which is lowest.", "r²SCAN+U+rVV10 can choose the wrong magnetic order, or give one to a crystal that really has none.", "With a U, an order of the d orbitals can distort a crystal far more than it really does."], "caution": "Some of these results are doubtful; see the notes after them.", "values": {"gap_slope_with_pressure_meV_per_GPa": 47.3, "gap_slope_with_log_volume_eV": -0.78, "least_direct_gap_slope_with_log_volume_eV": -0.77, "log_moment_slope_with_log_volume": 0.55, "hydrostatic_bulk_modulus_GPa": 16.5}, "structure": {"cell": {"a": 17.694, "b": 9.91, "c": 7.013, "beta": 113.08}, "sites": [["W", "4c", 0.0003, 0, 0.2308], ["W", "4c", 0.0871, 0.4127, 0.088], ["W", "4c", 0.1509, 0.1382, 0.1486], ["P", "2a", 0, 0.1921, 0], ["Cl", "2a", 0, 0.816, 0], ["Cl", "2b", 0, 0.1617, 0.5], ["Cl", "2b", 0, 0.8321, 0.5], ["Cl", "4c", 0.0005, 0.5162, 0.7531], ["Cl", "4c", 0.1477, 0.9683, 0.3961], ["Cl", "4c", 0.1479, 0.9699, 0.8978], ["Cl", "4c", 0.1682, 0.3054, 0.42], ["Cl", "4c", 0.1684, 0.3078, 0.9147], ["Cl", "4c", 0.1726, 0.6023, 0.1712], ["Cl", "4c", 0.2075, 0.6198, 0.7059]], "relaxed_in": "r²SCAN+U+rVV10 (U = 3 eV on W)", "starting_structure": "a calculated one from the Materials Project"}, "ground_state": {"method": "r²SCAN+U+rVV10", "program": "dft", "energy_above_hull_meV_per_atom": 137, "band_gap_eV": 1.18, "band_gap_with_spin_orbit_eV": 1.15, "magnetic_order": "antiferromagnetic"}, "notes_on_the_results": {"notes": ["With 2% less and more volume (steps of 0.02 in ln V), and the shape and atoms relaxed, in the same magnetic order, the pressure changes by +0.36 and −0.30 GPa, which is a bulk modulus of 16.5 GPa. Each 1% of volume changes a by 0.38%, b by 0.33% and c by 0.29%, and the angles too.", "The r²SCAN+U+rVV10 gap changes by +17 meV when squeezed and by −14 meV when stretched, so dE/d ln V is −0.78 eV and dE/dP is 47.3 meV per GPa.", "The gap stays direct, so the least direct gap has nearly the same slope.", "The integral of the spin density's size, which is 0.58 μB per atom, changes by −1.17% when squeezed and by +1.02% when stretched, so d ln m/d ln V is 0.55.", "A slope of under 1 eV in the volume is within the method's error, so even its sign is unsure.", "The remaining notes are on the crystal's structure and ground state.", "The crystal's relaxation began in space group Imm2 with 24 atoms in the primitive cell, and didn't keep that symmetry.", "The lowest calculated mixture of competing phases rests on the fitted energy of W, with which that metal's compounds are usually off by 0.1 eV for each of its atoms, and seldom by over 0.3. Alloys and other metal-rich compounds of W are left out in r²SCAN+U+rVV10, and one of them might lower the mixture.", "A U works against bonds between atoms of Mo or W, and favours moments in their place. In this crystal, atoms of Mo or W have moments, and their polyhedra share edges or faces. Not all such neighbours really bond. But if these do, their moments, their couplings and the gap may be false, and a form with shorter bonds may be more stable.", "The gap in r²SCAN+U+rVV10 may be too narrow, but a U on Mo or W can also open a gap in a crystal that is really a metal."]}, "run_times": {"this_property": ["r²SCAN+U+rVV10 relaxation in a fixed cell, 9 runs (48 atoms, 48 k-points, spin-polarised): from 3.1 min (3 steps) to 8.0 min (7 steps) on 16 vCPUs (AMD EPYC), summing to 46 min.", "r²SCAN+U+rVV10 single point with band energies, 3 runs (48 atoms, 48 k-points, bands at 38 k-points, spin-polarised): 2.3 to 4.6 min each on 16 vCPUs (AMD EPYC), summing to 9.7 min.", "Together these used 15 vCPU-hours."]}}